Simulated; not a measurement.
{"formula": "NaLaTc2O8", "space_group": "I-4", "property": "band gap", "method": {"name": "HSE06, without phonons or spin–orbit coupling", "program": "dft", "known_error": "In our one test on a magnet of a 4d or 5d metal HSE06's gap was about 2 eV wider than the measured one, and in 44 magnetic insulators of 3d metals it missed by 0.7 eV on average."}, "notes": ["The least direct gap is taken within one spin.", "HSE06's band edges were sought on its k-mesh, at points where the ground state's bands lie at or near their edges, and where its own levels pointed to a narrower gap. So a place that symmetry doesn't fix is usually taken from those bands, and is only rough.", "An atomic sphere holds only a third to three quarters of a 4d or 5d ion's spin.", "Coordinates of k are in the reciprocal axes of the conventional cell.", "The remaining notes are on the crystal's structure and ground state.", "r²SCAN can choose the wrong magnetic order, or give one to a crystal that really has none."], "caution": "Some of these results are doubtful; see the notes after them.", "structure": {"cell": {"a": 5.336, "c": 11.627}, "sites": [["Na", "2a", 0, 0, 0], ["La", "2c", 0, 0.5, 0.25], ["Tc", "2b", 0, 0, 0.5], ["Tc", "2d", 0, 0.5, 0.75], ["O", "8g", 0.1441, 0.2425, 0.4198], ["O", "8g", 0.147, 0.7452, 0.8271]], "relaxed_in": "r²SCAN", "starting_structure": "a calculated one from the Alexandria database"}, "values": {"band_gap_eV": 1.46, "gap_type": "between opposite spins", "valence_top_at": "near k = (0.27, 0.53, 0)", "conduction_bottom_at": "Γ", "least_direct_gap_eV": 1.71, "least_direct_gap_at": "zone-boundary point k = (0, 0, 1)", "sizes_of_the_largest_moments_within_atomic_spheres_μB": {"Tc": 0.43}}, "ground_state": {"method": "r²SCAN", "program": "dft", "energy_above_hull_meV_per_atom": 46, "band_gap_eV": 0.13, "magnetic_order": "ferrimagnetic"}, "notes_on_the_results": {"notes": ["The valence top is in the spin of the positive moments, and the conduction bottom in the other.", "HSE06 can hold up moments and open a false gap in a compound of a 4d or 5d metal that is really a metal, as many ruthenates and molybdates are.", "The remaining notes are on the crystal's structure and ground state.", "Its opposed Tc moments are equal, as in an antiferromagnet, and it counts as ferrimagnetic only because no symmetry relates their sites."]}, "run_times": {"this_property": ["HSE06 single point with band energies, 2 runs (12 atoms, 4×4×4 k-mesh, spin-polarised): 36 s (bands at 1 k-point) and 60 s (bands at 3 k-points) on 16 vCPUs (Intel Xeon)."]}}